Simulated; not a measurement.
{"formula": "Ag6GaAl", "space_group": "P4/mmm", "property": "optical response and colour of a metal", "method": {"name": "r²SCAN", "program": "dft", "known_error": "In our tests on 21 metals, its reflectance near 633 nm missed the measured one by 4 percentage points in the median, but by 19 to 28 in copper, TiN and AuAl₂, and in an earlier test by 38 in VN."}, "notes": ["The spectrum is that of independent particles, without local fields or spin–orbit coupling. The free electrons' damping isn't calculated, but taken as 0.1 eV. The transitions between bands are smeared by 0.1 eV, and their lifetimes, which would smooth peaks and dips, are left out.", "A reflectance is a flat surface's at normal incidence, and the colour is that of its mirror reflection in daylight. They and ε are means over polarisations. The film is free-standing and has that mean ε, and the sunlight is AM1.5G. The sphere is far smaller than the wavelength, and a value for a range is a mean over photon energy.", "r²SCAN puts the filled d bands of Ag too high, so any transitions from them begin too low, in a true metal by some tenths of an eV.", "The lowest plasmon is taken as the first energy at which ε₁ rises through zero with an ε₂ under 2, or under 5 if that zero is sharp."], "values": {"unscreened_plasma_energy_of_free_electrons_eV": 7.97, "least_unscreened_plasma_energy_over_polarisations_eV": 7.85, "polarisation_of_plasmon_and_onset": "none, as they are those of the mean ε", "lowest_plasmon_eV": null, "interband_onset_eV": null, "reflectance_percent": {"450 nm": 71, "550 nm": 83, "633 nm": 85, "650 nm": 86}, "permittivity_at_633_nm": {"ε1": -20, "ε2": 7.9}, "interband_ε2": {"0.5 eV": 40, "0.75 eV": 34, "1 eV": 21, "1.25 eV": 16, "1.5 eV": 16, "2 eV": 6.9, "3 eV": 4.6, "5 eV": 4.1}, "plasmonic_quality_−ε1/ε2_at_633_nm": 2.5, "colour_CIELAB": {"L*": 93, "a*": -3, "b*": 10, "C*": 10}, "sunlight_absorbed_by_an_opaque_piece_percent": 17, "daylight_through_a_10_nm_film_percent": 38, "width_of_hyperbolic_range_eV": 0.0, "absorption_of_a_small_sphere_in_water_um2_per_um3": {"400 to 700 nm": 27, "700 to 1350 nm": 1.7}, "mean_interband_ε2_from_800_to_2500_nm": 23}, "structure": {"cell": {"a": 4.032, "c": 8.263}, "sites": [["Ag", "1a", 0, 0, 0], ["Ag", "1b", 0, 0, 0.5], ["Ag", "4i", 0, 0.5, 0.2524], ["Ga", "1c", 0.5, 0.5, 0], ["Al", "1d", 0.5, 0.5, 0.5]], "relaxed_in": "r²SCAN", "starting_structure": "a calculated one from the Alexandria database"}, "ground_state": {"method": "r²SCAN", "program": "dft", "energy_above_hull_meV_per_atom": 48, "magnetic_order": "none"}, "notes_on_the_results": {"notes": ["The free electrons' plasma energy is 7.97 eV (8.0 across c and 7.8 along c). The mean ε₁ first rises through zero at 8.59 eV, but with an ε₂ of 2.2 that is too damped to count as a plasmon. With such a loss a zero counts only if its width is under a fifth of its energy, and this one's width is 8.24 eV. The mean ε has no plasmon up to 23 eV.", "Up to 8 eV, the mean ε₂ of the transitions between bands has a local peak of 6.2 at 3.6 eV. It is already over 1 at 0.3 eV, the lowest energy that is looked at, so no onset is given.", "Between 0.5 and 5 eV, a small sphere of it in water absorbs with its most prominent peak at 2.92 eV, where its cross-section for each volume is 69 μm² per μm³ and ε is −3.9 + 4.4i for the polarisation that absorbs most. By 5 eV that cross-section has risen further, to 102. The sphere's plasmon needs ε₁ near −3.5 and a small ε₂."]}, "run_times": {"this_property": ["r²SCAN single point with independent-particle optics (8 atoms, 432 k-points, 109 bands, k·p interpolation between the k-points): 59 s on 4 vCPUs (AMD EPYC)."]}}